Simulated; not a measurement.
{"formula": "La2Pt4Ga3Sb", "space_group": "P-4m2", "property": "plasma frequency and Fermi velocity", "method": {"name": "r²SCAN", "program": "The DFT code and BoltzTraP2 26.3.1", "known_error": "In our tests on 28 metals, its plasma frequencies missed the measured ones by 13% in the median and were mostly too high, most of all in the magnets Fe and FeSn, at 1.7 and 2.6 times the measured."}, "notes": ["BoltzTraP2 interpolated the bands from 660 irreducible k-points. The sums over the Fermi surface are at 300 K, without spin–orbit coupling. The plasma frequency is Drude's, unscreened. All electrons are taken to have one mean free path λ, which isn't calculated. Correlations that make electrons heavier are left out."], "structure": {"cell": {"a": 4.467, "c": 10.202}, "sites": [["La", "2g", 0, 0.5, 0.2426], ["Pt", "1a", 0, 0, 0], ["Pt", "1b", 0.5, 0.5, 0], ["Pt", "2g", 0, 0.5, 0.636], ["Ga", "1c", 0.5, 0.5, 0.5], ["Ga", "2g", 0, 0.5, 0.88], ["Sb", "1d", 0, 0, 0.5]], "relaxed_in": "r²SCAN", "starting_structure": "a calculated one from the Alexandria database"}, "values": {"plasma_frequency_eV": 4.16, "rms_fermi_velocity_1e5_m_per_s": 5.17, "resistivity_times_mean_free_path_1e-16_ohm_m2": 15.4, "lowest_plasma_frequency_eV": 1.88, "highest_plasma_frequency_eV": 4.92, "resistivity_times_mean_free_path_along_best_axis_1e-16_ohm_m2": 11.1, "resistivity_times_mean_free_path_along_worst_axis_1e-16_ohm_m2": 74.1}, "ground_state": {"method": "r²SCAN", "program": "dft", "energy_above_hull_meV_per_atom": 33, "magnetic_order": "none"}, "notes_on_the_results": {"notes": ["The plasma frequency is 4.92 eV in the ab plane and 1.88 along c, with a root mean square of 4.16. On their own k-mesh, these sums have 0.50 states per eV and atom at the Fermi level.", "The resistivity times λ is 11.1 × 10⁻¹⁶ Ω m² in the ab plane and 74.1 along c, with a harmonic mean of 15.4."]}, "run_times": {"this_property": ["r²SCAN single point with band energies (10 atoms, 256 k-points, bands at 50 k-points): 26 s on 4 vCPUs (AMD EPYC).", "r²SCAN single point with band energies, 6 runs (10 atoms, 256 k-points): from 12 s (bands at 115 k-points) to 35 s (bands at 320 k-points) on 16 vCPUs (AMD EPYC), summing to 2.8 min.", "BoltzTraP2, band interpolation and Boltzmann transport, 4 runs (10 atoms, 7 bands): from 3 s (50 irreducible k-points) to 6 s (660 irreducible k-points) on 4 vCPUs (AMD EPYC), summing to 16 s.", "Together these used 47 vCPU-minutes."]}}